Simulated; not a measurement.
{"formula": "VRu2Be", "space_group": "P4/mmm", "property": "Mössbauer parameters", "of": {"nucleus": "99Ru"}, "method": {"name": "r²SCAN", "program": "dft", "known_error": "In our tests its isomer shifts missed 11 measured ones by 0.06 mm/s on average, of a range of 1.9."}, "notes": ["The parameters are for atoms at rest. Velocities are for the γ ray of 89.4 keV. The coupling is eQVzz, for the excited level's tabulated quadrupole moment Q of +231 mb (Stone, IAEA, INDC(NDS)-0833, 2021).", "The isomer shift is against Ru metal, from the density at the nucleus by a straight line that is fitted to the measured shifts of 11 sites. Four of those are complex ions, which we calculated in salts of our own choice. We haven't compared this nucleus's calculated couplings with measured ones."], "values": {"sites": {"Ru": {"isomer_shift_mm_per_s": -0.06, "quadrupole_coupling_mm_per_s": -0.4, "Vzz_1e21_V_per_m2": -5.17, "asymmetry": 0, "Vzz_axis": "along c (towards a neighbouring Ru)"}}}, "structure": {"cell": {"a": 2.923, "c": 5.639}, "sites": [["V", "1a", 0, 0, 0], ["Ru", "2h", 0.5, 0.5, 0.2621], ["Be", "1b", 0, 0, 0.5]], "relaxed_in": "r²SCAN", "starting_structure": "a calculated one from the Open Quantum Materials Database"}, "ground_state": {"method": "r²SCAN", "program": "dft", "energy_above_hull_meV_per_atom": 0, "magnetic_order": "none"}, "notes_on_the_results": {"notes": ["By Löwdin's projections, Ru's d orbitals hold 7.30 electrons, and dxy + dx²−y² − (dxz + dyz)/2 − dz² is −0.05, with z along the axis of Vzz. These counts move charge from anions to cations, so they compare only between sites with like neighbours, and to about 0.03 electron. A positive imbalance makes Vzz more positive, but uneven p orbitals, which aren't counted, often outweigh it."]}, "run_times": {"this_property": ["r²SCAN single point with electric field gradients (4 atoms, 20,412 k-points): 18 s on 16 vCPUs (Intel Xeon).", "r²SCAN single point with electric field gradients (4 atoms, 7,840 k-points): 27 s on 4 vCPUs (Intel Xeon).", "r²SCAN single point (4 atoms, 4,096 k-points): 22 s on 4 vCPUs (Intel Xeon).", "Together these used 8.1 vCPU-minutes."]}}